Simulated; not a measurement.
{"title": "A matched pair for the selective deposition of Mo: MoO₂Br₂, with no inhibitor, on oxidised Mo and on SiO₂", "precursor": "MoO₂Br₂ [dibromodioxomolybdenum]", "co-reactant": "H₂ [hydrogen]", "series": ["Selective deposition: MoO₂Br₂ [dibromodioxomolybdenum], with no inhibitor, on two surfaces. The first is each member in turn, and the second is amorphous SiO₂ with 4.1 OH per nm²", "Selective deposition: each precursor, with no inhibitor, on two surfaces. The first is amorphous MoO₃ with 4.1 OH per nm² (a model of molybdenum's native oxide), and the second is amorphous SiO₂ with 4.1 OH per nm²"], "method": "Plane-wave PAW DFT, on periodic slabs. Learned potentials quenched any glass and proposed the poses and paths, and r²SCAN+rVV10 refined the lowest, so it gives the structures, bond lengths and charges. The other functionals' energies are single points on those structures, with hybrids only where the slab has a gap. A lower pose or path may exist, and only a few sorts of first reaction were searched.", "known_errors": "Such calculations failed our test of whether they predict a measured selectivity. A kinetic rule, which we fixed beforehand, turned their energies into a call of growth on one surface, on the other, or with no selectivity. It was right for 22 of 50 published cases (44%), where always saying “no selectivity” is right for 25. Of the 25 selective cases it got 6 and had 3 backwards, and it called 9 of the other 25 selective. Where all the functionals agreed it was right for 19 of 38. On 24 further cases it got 11, as does that same guess. This tests the slabs, the energies and that rule together, and says nothing of any one energy's accuracy. The simpler comparisons of rates that are given here weren't tested themselves, and neither they nor the methods' agreement should be read as a forecast of whether or where a film grows. Each surface is one small, ideal patch, which is taken to stay as it is. A rate is that of the most reactive site that was found, however scarce, so a face with few such sites can seem as reactive as one with many. Steps, grain boundaries, dirt, later reactions, the precursor's decomposition in the gas and the growth of nuclei are left out, so a ratio of first steps' rates isn't a film's selectivity. This method's transition states missed our check against measurements: r²SCAN+rVV10 put 18 of 19, mostly of small molecules on silicon and metals, lower against the gas than experiments do, and was off by 0.38 eV on average (76% of their mean size, or 3.7 decades in a rate at 250 °C), and rev-vdW-DF2 by 0.30 eV (59%). A second check judged r²SCAN+rVV10's mean errors by pass marks that we fixed beforehand. Its measurements are mostly of small molecules, and its desorptions mostly of weakly bound ones, near 200 K. The 55 free-energy barriers to desorption from metals were 22% off, mostly too high, which passes, but is no better than guessing one value for all (rev-vdW-DF2 was 30% off, mostly too low, and misses). Without Au and Ag r²SCAN+rVV10's error is 32%, which would miss. The 31 on bare oxides and graphite were 18% off, which passes (rev-vdW-DF2 was 29% off, and misses). The 20 prefactors of desorption were 1.5 decades off, mostly too high, which only just passes, but is no better than guessing one value for all. The 16 free-energy barriers to a first reaction on metals were 26% off, mostly too low, which misses (rev-vdW-DF2 was 26% off, mostly too low, and misses). The 14 free-energy barriers to a layer's decomposition on metals were 51% off, mostly too high, which misses, and is no better than guessing one value for all (rev-vdW-DF2 was 50% off, and misses). The worst was four times too high, in a perfect layer that left its fragments no free site, and 3 more layers gave no value. The 10 chances that a precursor reacts at a collision were 4.2 decades off, too high in 8, which misses, and is no better than guessing one value for all (rev-vdW-DF2 was 4.0 decades off, too high in 8, and misses). About half of those references are our estimates from the dose that saturates a face, whereas the calculation is for its best site. The 12 chances that H₂ or CH₄ reacts at a collision with a metal were 1.6 decades off, too high in 12, which passes (rev-vdW-DF2 was 1.0 decades off, too high in 10, and passes). The 43 full layers' densities were 27% off, which misses. On metals the outcome was right for 42 of 43 molecules that react on heating, and 18 of 27 that leave whole, which misses. Another 5 of its slowest cases hadn't ended. No rate was checked for a precursor of Mo, Ru or Hf, on a native oxide, or for any precursor on a layer. The SiO₂ slab isn't in its lowest form. The values here count from the slab as it was prepared, unless they say otherwise.", "definitions": "Energies are electronic ones, in eV, with no zero-point term. A binding energy, a top and a reaction energy count from the surface and the molecule apart, and are negative where they lie lower. A reaction's top is its highest saddle, or what stands in for one, and its products may lie higher still. Its barrier is that top above the whole molecule's bound state, as it's given. No barrier was searched between that state and the gas or a path's start, so the desorption barrier is taken as the binding's size. A reaction's values are those of the site where its path was followed, and its product may lie lower at another. A table of the fastest reaction's rates takes each method's own fastest at each temperature. A star marks what is bound to the surface, and ·H a molecule or ligand that has taken up a hydrogen.", "rates": {"about": "Rates are by transition-state theory, from each named method's energies on r²SCAN+rVV10's structures, with a value for each temperature. The spread is the range of the methods' logarithms. rev-vdW-DF2 and optB88-vdW are close kin, so their agreement shows little. Gases are ideal, with their translation, rigid rotation, symmetry number and spin. Calculated vibrations are r²SCAN+rVV10's harmonic ones, of the whole molecule and of the surface's light atoms that it engages. A small imaginary one counts as real, and any under 50 cm⁻¹ is raised to that. Estimated vibrations come from a rule of ours, which turns a gas's rigid motions into soft vibrations and is fitted to calculated ones, so their prefactors are only typical ones. On 919 calculated states, most of them outside that fit, it misses the free energy's thermal part by 12% on average (about 13-fold in a rate at 280 °C), and by far more with bulky ligands, so it's shifted to match a like calculated state where there is one. Where H₂ meets a precursor's fragment, the estimate for a top or an added product is instead the median of the like calculated ones, which misses those by 7% on average. Every site is taken to cover 0.2 nm², to match the calculated one, to ignore its neighbours and to trap each molecule that strikes it while it's empty. Desorption follows from that by detailed balance. “At once” marks a constant over kT/h, about 10¹³ s⁻¹, where this theory fails and no spread is given. A reaction's rate is how fast an unreacted site is converted for good, if that were its only reaction. A product can fall back until its by-product leaves, or until a further step uses it up, which is assumed to take a second. Only the time that a site spends unreacted is counted, so a rate can exceed that step's. The rate includes the wait for a molecule, so it can't exceed the collisions, and methods that all reach that limit may still differ on the barrier. Tunnelling, other conformers and a weakly bound molecule's free gliding are left out, so the spread isn't the whole error. These are single steps on an ideal face, and not rates of growth.", "celsius": [250, 400, 550], "pressures_Pa": {"precursor": 10, "co-reactant": 100}}, "surfaces": {"oxidised Mo": {"is": "amorphous MoO₃ with 4.1 OH per nm² (a model of molybdenum's native oxide)", "note": "This is one patch of 1.5 nm² of one glass, whose sites differ from each other and from other patches'. It has a hollow about 5 Å deep. All of its Mo is Mo(VI), where a real native oxide has lower oxides and the metal beneath it, which can take or give electrons.", "slab's_band_edges_from_the_vacuum_eV": {"r²SCAN+rVV10": {"highest_filled": -8.36, "lowest_empty": -6.07}, "HSE06-D3(BJ)": {"highest_filled": -9.15, "lowest_empty": -5.84}}}, "SiO₂": {"is": "amorphous SiO₂ with 4.1 OH per nm²", "note": "This is one patch of 1.5 nm² of one glass, whose sites differ from each other and from other patches'. It has strained small rings, and hollows about 5 Å deep.", "slab's_band_edges_from_the_vacuum_eV": {"r²SCAN+rVV10": {"highest_filled": -8.15, "lowest_empty": -1.93}, "HSE06-D3(BJ)": {"highest_filled": -9.09, "lowest_empty": -1.75}}}}, "precursor_on_the_clean_surfaces": {"oxidised Mo": {"cell": "1.46 nm², 105 atoms before the gas, 1×1 k-points and 540 eV", "doubts": ["Some of these results are doubtful; see the notes after them."], "whole_molecule": {"held_by": "1 bond between its Mo and the face's O and 2 hydrogen bonds between its O and the face's H", "shortest_distances_Å": {"its Mo to the face's O": 2.37, "its O to the face's H": 1.75}, "its_most_stretched_bond": "Mo–O, by 3%", "bader_charge_of_the_bound_molecule_e": 0.05, "binding_energy_eV": {"r²SCAN+rVV10": -0.96, "rev-vdW-DF2": -0.8, "optB88-vdW": -0.99, "HSE06-D3(BJ)": -0.84, "ωB97M-V": -0.71, "spread": "0.28 eV (29%)"}, "vibrations": "calculated", "desorption": {"log10_prefactor_per_second_at_400_C": 17.5, "log10_rate_constant_per_second": {"r²SCAN+rVV10": [9.5, 11.3, 12.4], "rev-vdW-DF2": [11.1, 12.6, "at once"], "optB88-vdW": [9.2, 11.1, 12.2], "HSE06-D3(BJ)": [10.7, 12.3, 13.2], "ωB97M-V": [12.0, "at once", "at once"], "spread": [2.8, null, null]}}}, "fastest_reaction_by_r²SCAN+rVV10_at_400_C": {"equation": "O–H* + MoO₂Br₂ → O–MoO₂Br* + HBr", "doubts": ["Some of these results are doubtful; see the notes after them."], "sort": "exchange of its Br with the face's O–H", "lengths_at_its_top_Å": {"O–H, parting": 1.43, "H–Br, forming": 1.56, "Mo–O, forming": 1.93}, "barrier_eV": {"r²SCAN+rVV10": 0.98, "rev-vdW-DF2": 0.95, "optB88-vdW": 0.96, "HSE06-D3(BJ)": 1.02, "ωB97M-V": 1.02, "spread": "0.07 eV (7%)"}, "top_eV": {"r²SCAN+rVV10": 0.02, "rev-vdW-DF2": 0.15, "optB88-vdW": -0.03, "HSE06-D3(BJ)": 0.18, "ωB97M-V": 0.31, "spread": "0.34 eV"}, "reaction_energy_with_the_by_product_in_the_gas_eV": {"r²SCAN+rVV10": 0.08, "rev-vdW-DF2": 0.16, "optB88-vdW": -0.01, "HSE06-D3(BJ)": -0.14, "ωB97M-V": 0.0, "spread": "0.30 eV"}, "vibrations": "calculated and estimated", "log10_prefactor_per_second_at_400_C": 12.9, "notes_on_the_results": {"doubts": ["A constrained structure stands in for its transition state, so its rate is rough."]}}, "log10_rate_of_the_fastest_reaction_per_site_per_second": {"r²SCAN+rVV10": [-2.0, -1.8, -1.5], "rev-vdW-DF2": [-3.3, -2.7, -2.3], "optB88-vdW": [-1.5, -1.4, -1.2], "HSE06-D3(BJ)": [-3.6, -3.0, -2.5], "ωB97M-V": [-4.8, -3.9, -3.3], "spread": [3.3, 2.5, 2.1]}, "other_reactions": [{"equation": "MoO₂Br₂ → MoO₂Br* + Br*", "doubts": ["Some of these results are doubtful; see the notes after them."], "r²SCAN+rVV10": {"top_eV": -0.44, "reaction_energy_eV": -0.62}, "notes_on_the_results": {"doubts": ["Its top is a constrained structure, and no saddle.", "At 400 °C its product mostly falls back."]}}, {"equation": "O–H* + MoO₂Br₂ → O–MoOBr₂(OH)*", "doubts": ["Some of these results are doubtful; see the notes after them."], "r²SCAN+rVV10": {"reaction_energy_eV": -0.71}, "notes_on_the_results": {"doubts": ["Its top is a constrained structure, and no saddle.", "At 400 °C its product mostly falls back."]}}], "notes_on_the_results": {"doubts": ["D3's coefficients for Mo switch near these structures, by a step of about 0.17 eV for each such atom, so HSE06-D3(BJ)'s values are less sure."]}}, "SiO₂": {"cell": "1.45 nm², 101 atoms before the gas, 1×1 k-points and 540 eV", "whole_molecule": {"held_by": "2 hydrogen bonds between its O and the face's H", "shortest_distances_Å": {"its O to the face's H": 1.87}, "bader_charge_of_the_bound_molecule_e": 0.04, "binding_energy_eV": {"r²SCAN+rVV10": -0.89, "rev-vdW-DF2": -0.82, "optB88-vdW": -1.07, "HSE06-D3(BJ)": -1.15, "ωB97M-V": -0.86, "spread": "0.33 eV (37%)"}, "vibrations": "calculated", "desorption": {"log10_prefactor_per_second_at_400_C": 17.6, "log10_rate_constant_per_second": {"r²SCAN+rVV10": [10.3, 11.9, 12.9], "rev-vdW-DF2": [10.9, 12.4, "at once"], "optB88-vdW": [8.6, 10.6, 11.8], "HSE06-D3(BJ)": [7.8, 10.0, 11.4], "ωB97M-V": [10.6, 12.1, 13.1], "spread": [3.1, 2.4, null]}}}, "fastest_reaction_by_r²SCAN+rVV10_at_400_C": {"equation": "O–H* + MoO₂Br₂ → O–MoO₂Br* + HBr", "sort": "exchange of its Br with the face's O–H", "lengths_at_its_top_Å": {"O–H, parting": 1.15, "H–Br, forming": 1.75, "Mo–O, forming": 2.05}, "barrier_eV": {"r²SCAN+rVV10": 0.84, "rev-vdW-DF2": 0.97, "optB88-vdW": 1.07, "HSE06-D3(BJ)": 1.09, "ωB97M-V": 0.87, "spread": "0.25 eV (30%)"}, "top_eV": {"r²SCAN+rVV10": -0.05, "rev-vdW-DF2": 0.15, "optB88-vdW": 0.01, "HSE06-D3(BJ)": -0.06, "ωB97M-V": 0.01, "spread": "0.21 eV"}, "reaction_energy_with_the_by_product_in_the_gas_eV": {"r²SCAN+rVV10": 0.16, "rev-vdW-DF2": 0.26, "optB88-vdW": 0.13, "HSE06-D3(BJ)": 0.12, "ωB97M-V": 0.05, "spread": "0.21 eV (131%)"}, "desorption_barrier_of_the_by_product_eV": {"r²SCAN+rVV10": 0.38, "rev-vdW-DF2": 0.34, "optB88-vdW": 0.39, "HSE06-D3(BJ)": 0.4, "ωB97M-V": 0.32, "spread": "0.08 eV (21%)"}, "vibrations": "calculated", "log10_prefactor_per_second_at_400_C": 12.6}, "log10_rate_of_the_fastest_reaction_per_site_per_second": {"r²SCAN+rVV10": [-0.5, -0.7, -0.7], "rev-vdW-DF2": [-2.4, -2.1, -1.9], "optB88-vdW": [-1.0, -1.1, -1.0], "HSE06-D3(BJ)": [-0.4, -0.6, -0.7], "ωB97M-V": [-1.1, -1.1, -1.1], "spread": [2.0, 1.5, 1.2]}, "other_reactions": [{"equation": "O–H* + MoO₂Br₂ → O–MoOBr₂(OH)*", "r²SCAN+rVV10": {"top_eV": -0.3, "reaction_energy_eV": -0.39}, "notes_on_the_results": {"doubts": ["At 400 °C its product mostly falls back."]}}]}}, "co_reactant_on_the_clean_surface": {"oxidised Mo": {"cell": "1.46 nm², 105 atoms before the gas, 1×1 k-points and 540 eV", "doubts": ["Some of these results are doubtful; see the notes after them."], "whole_molecule": {"held_by": "no bond or hydrogen bond, going by distances", "shortest_distances_Å": {"its H to the face's H": 2.06}, "bader_charge_of_the_bound_molecule_e": 0.01, "binding_energy_eV": {"r²SCAN+rVV10": -0.12, "rev-vdW-DF2": -0.12, "optB88-vdW": -0.14, "HSE06-D3(BJ)": -0.16, "ωB97M-V": -0.12, "spread": "0.04 eV (33%)"}, "vibrations": "calculated", "desorption": {"log10_prefactor_per_second_at_400_C": 13.1, "log10_rate_constant_per_second": {"r²SCAN+rVV10": ["at once", 13.1, 13.1], "rev-vdW-DF2": ["at once", "at once", 13.1], "optB88-vdW": [12.9, 13.0, 13.0], "HSE06-D3(BJ)": [12.7, 12.8, 12.9], "ωB97M-V": ["at once", 13.1, 13.1], "spread": [null, null, 0.2]}}}, "fastest_reaction_by_r²SCAN+rVV10_at_400_C": {"equation": "OH* + H₂ → H* + H₂O", "doubts": ["Its top is the highest structure on the lowest way through all that DFT's search calculated, and may be no true saddle.", "Some of these results are doubtful; see the notes after them."], "sort": "condensation of its H–H with the face's O–H group", "lengths_at_its_top_Å": {"H–H, parting": 1.04, "H–O, forming": 1.22, "Mo–H, forming": 2.0}, "barrier_eV": {"r²SCAN+rVV10": 1.15, "rev-vdW-DF2": 1.14, "optB88-vdW": 1.17, "HSE06-D3(BJ)": 1.1, "ωB97M-V": 1.41, "spread": "0.31 eV (27%)"}, "top_eV": {"r²SCAN+rVV10": 1.03, "rev-vdW-DF2": 1.02, "optB88-vdW": 1.03, "HSE06-D3(BJ)": 0.94, "ωB97M-V": 1.29, "spread": "0.35 eV (34%)"}, "reaction_energy_with_the_by_product_in_the_gas_eV": {"r²SCAN+rVV10": 1.98, "rev-vdW-DF2": 1.87, "optB88-vdW": 1.92, "HSE06-D3(BJ)": 1.58, "ωB97M-V": 1.69, "spread": "0.40 eV (20%)"}, "desorption_barrier_of_the_by_product_eV": {"r²SCAN+rVV10": 1.81, "rev-vdW-DF2": 1.64, "optB88-vdW": 1.67, "HSE06-D3(BJ)": 1.67, "ωB97M-V": 1.6, "spread": "0.21 eV (12%)"}, "vibrations": "calculated", "log10_prefactor_per_second_at_400_C": 10.6, "notes_on_the_results": {"doubts": ["An approximate top stands in for its transition state, so its rate is rough."]}}, "log10_rate_of_the_fastest_reaction_per_site_per_second": {"rev-vdW-DF2": [-11.6, -7.4, -4.8], "optB88-vdW": [-12.1, -7.8, -5.1], "HSE06-D3(BJ)": [-8.8, -5.3, -3.2], "ωB97M-V": [-10.0, -6.6, -4.7]}, "other_reactions": [{"equation": "H₂ → H* + H*", "doubts": ["Some of these results are doubtful; see the notes after them."], "r²SCAN+rVV10": {"top_eV": 1.52, "reaction_energy_eV": 1.02}, "notes_on_the_results": {"doubts": ["At 400 °C its product mostly falls back.", "Its reaction energy is that of a lower form of the product, to which no way was calculated."]}}], "notes_on_the_results": {"doubts": ["D3's coefficients for Mo switch near these structures, by a step of about 0.18 eV for each such atom, so HSE06-D3(BJ)'s values are less sure."]}}}, "co_reactant_on_what_the_precursor_leaves_at_250_C": {"oxidised Mo": {"the_fragment": "It's the product of O–H* + MoO₂Br₂ → O–MoO₂Br* + HBr. The fragment is taken as given. By r²SCAN+rVV10 at 250 °C and 10 Pa it forms at 10^-2.0 s⁻¹ for each site. That first reaction has doubts of its own. ·H₂ marks a ligand that has taken up two hydrogens. An atom that is called the face's may be the fragment's.", "cell": "1.46 nm², 108 atoms before the gas, 1×1 k-points and 540 eV", "doubts": ["Some of these results are doubtful; see the notes after them."], "whole_molecule": {"held_by": "no bond or hydrogen bond, going by distances", "shortest_distances_Å": {"its H to the face's O": 2.71}, "bader_charge_of_the_bound_molecule_e": 0.01, "binding_energy_eV": {"r²SCAN+rVV10": -0.07, "rev-vdW-DF2": -0.07, "optB88-vdW": -0.1, "HSE06-D3(BJ)": -0.09, "spread": "0.03 eV"}, "vibrations": "calculated", "desorption": {"log10_prefactor_per_second_at_400_C": 11.9, "log10_rate_constant_per_second": {"r²SCAN+rVV10": [12.3, 12.2, 12.2], "rev-vdW-DF2": [12.3, 12.2, 12.2], "optB88-vdW": [12.0, 12.0, 12.0], "HSE06-D3(BJ)": [12.1, 12.0, 12.0], "spread": [0.3, 0.2, 0.2]}}}, "fastest_reaction_by_r²SCAN+rVV10_at_400_C": {"equation": "MoO₂Br* + H₂ → MoHO₂* + HBr", "sort": "transfer of its hydrogen to the fragment's Br", "lengths_at_its_top_Å": {"H–H, parting": 1.15, "H–Br, forming": 1.58, "Mo–H, forming": 1.79}, "barrier_eV": {"r²SCAN+rVV10": 1.28, "rev-vdW-DF2": 1.31, "optB88-vdW": 1.37, "HSE06-D3(BJ)": 1.28, "spread": "0.09 eV (7%)"}, "top_eV": {"r²SCAN+rVV10": 1.21, "rev-vdW-DF2": 1.24, "optB88-vdW": 1.27, "HSE06-D3(BJ)": 1.19, "ωB97M-V": 1.28, "spread": "0.09 eV (7%)"}, "reaction_energy_with_the_by_product_in_the_gas_eV": {"r²SCAN+rVV10": 1.37, "rev-vdW-DF2": 1.3, "optB88-vdW": 1.4, "HSE06-D3(BJ)": 1.27, "ωB97M-V": 1.13, "spread": "0.27 eV (20%)"}, "the_same_with_the_product_settled_to_a_lower_form_which_the_rates_do_not_use_eV": {"r²SCAN+rVV10": 1.18, "rev-vdW-DF2": 1.16, "optB88-vdW": 1.23, "HSE06-D3(BJ)": 1.13, "ωB97M-V": 0.96, "spread": "0.27 eV (23%)"}, "desorption_barrier_of_the_by_product_eV": {"r²SCAN+rVV10": 0.37, "rev-vdW-DF2": 0.29, "optB88-vdW": 0.39, "HSE06-D3(BJ)": 0.36, "ωB97M-V": 0.32, "spread": "0.10 eV (27%)"}, "vibrations": "calculated", "log10_prefactor_per_second_at_400_C": 9.4}, "log10_rate_of_the_fastest_reaction_per_site_per_second": {"r²SCAN+rVV10": [-8.3, -5.7, -4.0], "rev-vdW-DF2": [-8.6, -5.9, -4.2], "optB88-vdW": [-8.9, -6.1, -4.4], "HSE06-D3(BJ)": [-8.1, -5.5, -3.9], "spread": [0.8, 0.6, 0.5]}, "other_reactions": [{"equation": "MoO₂Br* + H₂ → (MoO₂Br·H₂)*, with its H–H bond parted", "r²SCAN+rVV10": {"top_eV": 1.68, "reaction_energy_eV": -0.99}}, {"equation": "MoO₂Br* + H₂ → MoHOBr(OH)*", "doubts": ["Some of these results are doubtful; see the notes after them."], "r²SCAN+rVV10": {"reaction_energy_eV": 0.31}, "notes_on_the_results": {"doubts": ["Its top is a constrained structure, and no saddle.", "At 400 °C its product mostly falls back."]}}], "notes_on_the_results": {"doubts": ["D3's coefficients for Mo switch near these structures, by a step of about 0.18 eV for each such atom, so HSE06-D3(BJ)'s values are less sure."]}}, "SiO₂": {"the_fragment": "It's the product of O–H* + MoO₂Br₂ → O–MoO₂Br* + HBr. The fragment is taken as given. By r²SCAN+rVV10 at 250 °C and 10 Pa it forms at 10^-0.5 s⁻¹ for each site. An atom that is called the face's may be the fragment's.", "cell": "1.45 nm², 104 atoms before the gas, 1×1 k-points and 540 eV", "whole_molecule": {"held_by": "no bond or hydrogen bond, going by distances", "shortest_distances_Å": {"its H to the face's H": 2.07}, "bader_charge_of_the_bound_molecule_e": 0.01, "binding_energy_eV": {"r²SCAN+rVV10": -0.13, "rev-vdW-DF2": -0.15, "optB88-vdW": -0.17, "HSE06-D3(BJ)": -0.17, "ωB97M-V": -0.14, "spread": "0.04 eV (31%)"}, "vibrations": "calculated", "desorption": {"log10_prefactor_per_second_at_400_C": 12.8, "log10_rate_constant_per_second": {"r²SCAN+rVV10": [12.7, 12.7, 12.7], "rev-vdW-DF2": [12.6, 12.6], "optB88-vdW": [12.3, 12.4], "HSE06-D3(BJ)": [12.3], "ωB97M-V": [12.6, 12.6, 12.7]}}}, "fastest_reaction_by_r²SCAN+rVV10_at_400_C": {"equation": "MoO₂Br* + H₂ → MoHO₂* + HBr", "sort": "transfer of its hydrogen to the fragment's Br", "reaction_energy_with_the_by_product_in_the_gas_eV": {"r²SCAN+rVV10": 1.45, "rev-vdW-DF2": 1.38, "optB88-vdW": 1.44, "HSE06-D3(BJ)": 1.31, "ωB97M-V": 1.21, "spread": "0.24 eV (17%)"}, "the_same_with_the_product_settled_to_a_lower_form_which_the_rates_do_not_use_eV": {"r²SCAN+rVV10": 1.07, "rev-vdW-DF2": 1.04, "optB88-vdW": 1.12, "HSE06-D3(BJ)": 0.94, "ωB97M-V": 0.86, "spread": "0.26 eV (24%)"}, "desorption_barrier_of_the_by_product_eV": {"r²SCAN+rVV10": 0.33, "rev-vdW-DF2": 0.3, "optB88-vdW": 0.32, "HSE06-D3(BJ)": 0.3, "ωB97M-V": 0.1, "spread": "0.23 eV (70%)"}, "vibrations": "calculated", "notes_on_the_results": {"doubts": ["Its energy rises all the way to its products, with no transition state."]}}, "log10_rate_of_the_fastest_reaction_per_site_per_second": {"r²SCAN+rVV10": [-7.6, -4.8, -3.0], "rev-vdW-DF2": [-7.0, -4.3, -2.7], "optB88-vdW": [-7.5, -4.7, -2.9], "HSE06-D3(BJ)": [-6.4, -3.8, -2.2], "ωB97M-V": [-6.8, -4.3, -2.6], "spread": [1.2, 1.0, 0.8]}, "other_reactions": [{"equation": "MoO₂Br* + H₂ → MoHOBr(OH)*", "doubts": ["Some of these results are doubtful; see the notes after them."], "r²SCAN+rVV10": {"top_eV": 1.3, "reaction_energy_eV": -0.04}, "notes_on_the_results": {"doubts": ["At 400 °C its product mostly falls back.", "Another proposed path, which might be lower, came to nothing in DFT."]}}]}}, "comparison": {"about": "These are calculated steps on ideal slabs, and no forecast of whether or where a film grows, even where the methods agree. A rule that we built on such steps called 22 of 50 published cases of selective deposition rightly (44%), where always saying “no selectivity” gets 25. What follows comes from the same states as the rates above. The precursor's uptake is how often an empty site gains it for at least a second. Where the bound molecule stays that long, every collision is assumed to count, less any that a calculated saddle before that state turns back. Otherwise it's the collisions times the chance of its likeliest reaction that leaves its central atom there. It has a range where a product can fall back or carry that atom off, or where the whole molecule, if it ignored its neighbours, would fill most sites but leaves within a second, as the further step that uses that state up takes a second or no time. Where r²SCAN+rVV10 has a by-product leave within that second, its calculated exit is the further step, and gives no range.", "log10_of_the_precursor's_uptake_on_oxidised Mo_over_that_on_SiO₂": {"r²SCAN+rVV10": ["-4.0 to 2.8", "-3.0 to 2.2", "-2.4 to 1.9"], "rev-vdW-DF2": ["-4.0 to 3.5", "-3.1 to 2.8", "-2.4 to 2.3"], "optB88-vdW": ["-3.4 to 3.8", "-2.6 to 3.1", "-2.0 to 2.6"], "HSE06-D3(BJ)": ["-5.1 to 1.0", "-3.9 to 0.9", "-3.1 to 0.8"], "ωB97M-V": ["-3.7 to 0.9", "-2.8 to 0.8", "-2.2 to 0.7"], "spread": [2.9, 2.3, 1.9]}, "at_400_C": "By r²SCAN+rVV10, on oxidised Mo the precursor is taken up by reacting (O–H* + MoO₂Br₂ → O–MoO₂Br* + HBr), at very roughly 10^-2 s⁻¹, or at very roughly 10^2 s⁻¹ if the product of another path (O–H* + MoO₂Br₂ → O–MoOBr₂(OH)*), which can fall back, is used up at once. On oxidised Mo the top is no saddle, so the rate is rough. On SiO₂ the precursor is taken up by reacting (O–H* + MoO₂Br₂ → O–MoO₂Br* + HBr), at about 10^-1 s⁻¹, or at about 10^1 s⁻¹ if the product of another path (O–H* + MoO₂Br₂ → O–MoOBr₂(OH)*), which can fall back, is used up at once. Its calculated uptake is left undecided between the two by all 5 methods."}, "run_times": {"about": "Measured hours of all the calculations that this pair draws on, most of which other records share. A card is a GPU.", "programs": ["dft", "dft", "PET-MAD-S 1.6.0", "simple-dftd3 1.7"], "r²SCAN+rVV10": {"core_hours": 667.94}, "rev-vdW-DF2": {"core_hours": 20.7}, "optB88-vdW": {"core_hours": 17.77}, "HSE06-D3(BJ)": {"core_hours": 84.5, "card_hours": 0.14}, "ωB97M-V": {"core_hours": 243.27, "card_hours": 0.32}, "searches, and other runs": {"core_hours": 297.19, "card_hours": 0.26}}}